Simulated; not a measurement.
{"formula": "ScZnAl", "space_group": "P6_3/mmc", "property": "relaxed structure and formation energy", "method": {"name": "r²SCAN", "program": "dft", "known_error": "On alloys and other crystals with few anions or none in our tests, it missed measured formation enthalpies by 0.05 eV per atom and volumes by 1.5% on average. Its competing phases and elements may have used any of our builds. Put on one zero, their energies agreed within 0.13 meV per atom in nine of ten, but about one magnetic run in fifty ended in another state."}, "notes": ["A learned potential took the relaxation's first steps, and DFT finished it. No distortion of lower symmetry was looked for, except any that an order of spins or orbitals brings, so the crystal may be unstable against one.", "The hull is built from a list of measured and predicted phases of these elements, in the same method. Most of those were relaxed by a learned potential and then loosely by DFT, which in a few left the potential's cell as it was.", "In our tests the cohesive energies of 22 transition metals missed by 0.4 eV per atom on average, and a compound carries its elements' errors in proportion.", "The states at the Fermi level are averaged over about 0.1 eV.", "The formation energy is relative to hcp Sc (ferromagnetic in r²SCAN, unlike the real metal; the moments lower that metal by about 40 meV per Sc atom), hcp Zn and fcc Al."], "caution": "Some of these results are doubtful; see the notes after them.", "structure": {"cell": {"a": 4.366, "c": 6.418}, "sites": [["Sc", "2a", 0, 0, 0], ["Zn", "2c", "1/3", "2/3", 0.25], ["Al", "2d", "1/3", "2/3", 0.75]], "relaxed_in": "r²SCAN", "before_relaxation": {"source": "a calculated one from the Alexandria database", "space_group": "P6_3/mmc", "cell": {"a": 4.386, "c": 6.472}, "sites": [["Sc", "2a", 0, 0, 0], ["Zn", "2c", "1/3", "2/3", 0.25], ["Al", "2d", "1/3", "2/3", 0.75]]}}, "values": {"formation_energy_eV_per_atom": -0.473, "energy_above_hull_meV_per_atom": 16, "cohesive_energy_eV_per_atom": 3.5, "band_gap_eV": 0.0, "states_at_fermi_level_per_eV_per_atom": 0.56, "unenhanced_sommerfeld_coefficient_mJ_per_K2_per_mol_of_atoms": 1.33, "density_g_per_cm3": 4.3, "volume_Å3_per_atom": 17.66, "magnetic_order": "ferromagnetic", "kind_of_order_is_decided_in_this_method": false, "net_moment_μB_per_formula_unit": 0.2, "dimensions_of_bonding": 3, "is_polar": false, "nearest_neighbours_Å": {"Zn–Al": 2.52, "Sc–Zn": 2.99}, "neighbours": {"Sc": "6 Zn at 2.99 Å, 6 Al at 2.99 Å and 2 Sc at 3.21 Å", "Zn": "5 Al (3 at 2.52 and 2 at 3.21 Å) and 6 Sc at 2.99 Å", "Al": "5 Zn (3 at 2.52 and 2 at 3.21 Å) and 6 Sc at 2.99 Å"}, "lowest_mixture_of_other_formulas": [{"formula": "Sc3Zn4Al2", "space_group": "C2/m", "share_of_atoms": 0.6, "formation_energy_eV_per_atom": -0.456, "structure_is_from": "Alexandria"}, {"formula": "Sc2ZnAl3", "space_group": "R-3m", "share_of_atoms": 0.4, "formation_energy_eV_per_atom": -0.508, "structure_is_by_analogy": true}], "energy_above_that_mixture_meV_per_atom": 4}, "notes_on_the_results": {"notes": ["The crystal lies 16 meV per atom above another structure of this formula, one from our own calculations in space group P6_3mc. That structure has a formation energy of −0.489 eV per atom and 17.9 Å³ per atom, and is listed with 6 atoms in its primitive cell. On its own mesh of k-points, that structure's gap is zero in r²SCAN.", "The relaxed crystal is itself among the listed phases, one built by analogy with a form of YZnAl.", "The magnetic order is undecided, since the lowest states are too close to rank with confidence. DFT often gives a metal weak moments that the real one lacks, so this one's may not be real."]}, "run_times": {"relaxation_and_ground_state": ["The learned potential PET-MAD, first guess at the structure, which DFT may not use (6 atoms): 13 s on 4 vCPUs (AMD EPYC).", "r²SCAN single point, 10 runs: from 5 s (6 atoms, 384 k-points, light settings) to 16 s (12 atoms, 192 k-points, spin-polarised, light settings) on 4 vCPUs (AMD EPYC), summing to 1.8 min.", "r²SCAN single point (12 atoms, 256 k-points, spin-polarised, light settings): 9 s on 16 vCPUs (AMD EPYC).", "r²SCAN relaxation, 2 runs (6 atoms): 7 s (1,152 k-points, 4 steps) and 10 s (486 k-points, spin-polarised, 5 steps) on 16 vCPUs (AMD EPYC).", "r²SCAN relaxation (6 atoms, 486 k-points, 4 steps): 11 s on 4 vCPUs (AMD EPYC).", "r²SCAN single point with band energies (6 atoms, 968 k-points, bands at 174 k-points, spin-polarised): 6 s on 16 vCPUs (AMD EPYC).", "Together these used 17 vCPU-minutes."]}}